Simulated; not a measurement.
{"formula": "LiSrRhF6", "space_group": "P312", "property": "effective masses", "method": {"name": "r²SCAN without spin–orbit coupling or phonons, as the bare bands' conductivity masses, averaged over each edge's carriers at 300 K", "program": "The DFT code and BoltzTraP2 26.3.1"}, "notes": ["A carrier's mass is the harmonic mean over directions.", "The distance to the next band is the least at one k-point, among the states within 0.1 eV of the edge.", "A density-of-states mass gives the effective density of states at 300 K, and can lie under the conductivity mass where a band isn't parabolic.", "Values are capped at 50 mₑ. A heavier mass is only rough, and the interpolation's noise can make it far too light.", "Coordinates of k are in the reciprocal axes of the conventional cell.", "The remaining notes are on the crystal's structure and ground state.", "In our tests on compounds of Rh, Ir, Pd, Pt or Au with oxygen or a halogen, the gap in r²SCAN was typically 30 to 50% narrower than HSE06's, which may itself be too wide."], "caution": "Some of these results are doubtful; see the notes after them.", "values": {"electron_mass_mₑ": 10, "electron_masses_by_direction_mₑ": {"in the ab plane": 12, "along c": 7.7}, "electron_density_of_states_mass_mₑ": 17, "effective_density_of_conduction_states_at_300_K_per_cm3": 1.7e+21, "conduction_bottom_at": "near k = (0.34, 0.31, 0.24)", "distance_to_the_next_conduction_band_eV": 0.04, "hole_mass_mₑ": 39, "hole_masses_by_direction_mₑ": {"in the ab plane": "over 50", "along c": 26}, "hole_density_of_states_mass_mₑ": 35, "effective_density_of_valence_states_at_300_K_per_cm3": 5.2e+21, "valence_top_at": "M", "distance_to_the_next_valence_band_eV": 0.0}, "structure": {"cell": {"a": 5.211, "c": 5.289}, "sites": [["Li", "1a", 0, 0, 0], ["Sr", "1d", "1/3", "2/3", 0.5], ["Rh", "1e", "2/3", "1/3", 0], ["F", "6l", 0.3407, 0.03, 0.7901]], "relaxed_in": "r²SCAN", "starting_structure": "a calculated one from the Alexandria database"}, "ground_state": {"method": "r²SCAN", "program": "dft", "energy_above_hull_meV_per_atom": 2, "magnetic_order": "none"}, "notes_on_the_results": {"notes": ["Holes, whose edge lies at M: 53 mₑ in the ab plane and 25.8 along c, with a harmonic mean of 39.1. Their density-of-states mass, with all bands and valleys, is 35.1 mₑ. At the edge's own wavevector, the next band lies 0.09 eV lower. Among the states within 0.1 eV of the edge, that vertical distance falls to zero."], "on_the_method": {"known_error": "We have no test on bands as narrow as its electrons' and holes', whose masses depend strongly on the functional, and whose real carriers often hop as small polarons."}}, "run_times": {"this_property": ["r²SCAN single point with band energies, 3 runs (9 atoms, 81 k-points): from 6 s (bands at 1 k-point) to 13 s (bands at 118 k-points) on 4 vCPUs (AMD EPYC), summing to 30 s.", "r²SCAN single point with band energies, 2 runs (9 atoms, 81 k-points, bands at 320 k-points): 13 s each on 16 vCPUs (AMD EPYC).", "BoltzTraP2, band interpolation and Boltzmann transport (9 atoms, 5 bands, 147 irreducible k-points): 5 s on 4 vCPUs (AMD EPYC).", "Together these used 9.3 vCPU-minutes."]}}